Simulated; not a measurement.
{"formula": "Sc3Zn4Sn2", "space_group": "C2/m", "property": "relaxed structure and formation energy", "method": {"name": "r²SCAN", "program": "dft", "known_error": "On alloys and other crystals with few anions or none in our tests, it missed measured formation enthalpies by 0.05 eV per atom and volumes by 1.5% on average. Its competing phases and elements may have used any of our builds. Put on one zero, their energies agreed within 0.13 meV per atom in nine of ten, but about one magnetic run in fifty ended in another state."}, "notes": ["The values with spin–orbit coupling rest on a further run, with no atom moved. All the others leave it out.", "The hull is built from a list of measured and predicted phases of these elements, in the same method. Most of those were relaxed by a learned potential and then loosely by DFT, which in a few left the potential's cell as it was.", "In our tests the cohesive energies of 22 transition metals missed by 0.4 eV per atom on average, and a compound carries its elements' errors in proportion.", "The states at the Fermi level are averaged over about 0.1 eV.", "A label such as Sc1 counts that element's sites, in the structure's order.", "The formation energy is relative to hcp Sc (ferromagnetic in r²SCAN, unlike the real metal; the moments lower that metal by about 40 meV per Sc atom), hcp Zn and grey Sn.", "Our list of phases has no other structure of this formula, so none was compared.", "r²SCAN puts grey tin, the reference for Sn, about 0.1 eV per atom too far below white tin, the metal (against the real difference in Mehl et al., arXiv:2010.07168). So a metal's formation energy can be about 0.1 eV too high for each Sn atom, as our fit to measured intermetallics also finds, with a wide scatter. That changes its energy above the hull only where elemental Sn is a competing phase."], "values": {"formation_energy_eV_per_atom": -0.472, "energy_above_hull_meV_per_atom": 12, "cohesive_energy_eV_per_atom": 3.19, "band_gap_eV": 0.0, "states_at_fermi_level_per_eV_per_atom": 0.47, "unenhanced_sommerfeld_coefficient_mJ_per_K2_per_mol_of_atoms": 1.11, "density_g_per_cm3": 6.15, "volume_Å3_per_atom": 19.02, "magnetic_order": "none", "formation_energy_with_spin_orbit_eV_per_atom": -0.473, "band_gap_with_spin_orbit_eV": 0.0, "states_at_fermi_level_with_spin_orbit_per_eV_per_atom": 0.47, "dimensions_of_bonding": 3, "is_polar": false, "nearest_neighbours_Å": {"Zn–Zn": 2.42, "Zn–Sn": 2.64, "Sc–Zn": 2.89}, "neighbours": {"Sc1": "8 Zn (2 at 2.89, 2 at 3.01 and 4 at 3.21 Å), 4 Sn at 3.05 Å and 2 Sc at 3.34 Å", "Sc2": "8 Zn at 2.90 to 3.31 Å, 4 Sn (2 at 3.05, 1 at 3.09 and 1 at 3.10 Å) and 2 Sc at 3.34 and 3.36 Å", "Zn1": "2 Zn at 2.42 and 2.98 Å, 2 Sn at 2.64 Å and 6 Sc at 2.90 to 3.31 Å", "Zn2": "3 Zn (2 at 2.46 and 1 at 2.98 Å), 1 Sn at 2.66 Å and 6 Sc at 2.89 to 3.21 Å", "Sn": "3 Zn (2 at 2.64 and 1 at 2.66 Å) and 6 Sc (4 at 3.05, 1 at 3.09 and 1 at 3.10 Å)"}, "lowest_mixture_of_other_formulas": [{"formula": "ScZnSn", "space_group": "P6_3/mmc", "share_of_atoms": 0.458, "formation_energy_eV_per_atom": -0.508, "structure_is_by_analogy": true}, {"formula": "ScZn3", "space_group": "Pnma", "share_of_atoms": 0.389, "formation_energy_eV_per_atom": -0.359, "structure_is_by_analogy": true}, {"formula": "Sc6Sn5", "space_group": "Ibam", "share_of_atoms": 0.153, "formation_energy_eV_per_atom": -0.729, "structure_is_from": "the Materials Project"}], "energy_above_that_mixture_meV_per_atom": 12}, "structure": {"cell": {"a": 10.281, "b": 4.431, "c": 8.343, "beta": 115.74}, "sites": [["Sc", "2a", 0, 0, 0], ["Sc", "4i", 0.3346, 0, 0.3294], ["Zn", "4i", 0.03, 0, 0.3748], ["Zn", "4i", 0.2569, 0, 0.9401], ["Sn", "4i", 0.384, 0, 0.7219]], "relaxed_in": "r²SCAN", "before_relaxation": {"source": "a calculated one from the Alexandria database", "space_group": "C2/m", "cell": {"a": 10.325, "b": 4.473, "c": 8.44, "beta": 116.62}, "sites": [["Sc", "2a", 0, 0, 0], ["Sc", "4i", 0.3352, 0, 0.3298], ["Zn", "4i", 0.0312, 0, 0.3758], ["Zn", "4i", 0.2571, 0, 0.9399], ["Sn", "4i", 0.3829, 0, 0.7211]]}}, "notes_on_the_results": {"notes": ["DFT reaches this structure both by itself and after a learned potential has taken the relaxation's first steps. No distortion of lower symmetry was looked for, except any that an order of spins or orbitals brings, so the crystal may be unstable against one.", "No lower state came from starting with parallel or opposed spins."]}, "run_times": {"relaxation_and_ground_state": ["The learned potential PET-MAD, first guess at the structure, which DFT may not use (9 atoms): 20 s on 4 vCPUs (AMD EPYC).", "r²SCAN single point, 5 runs (9 atoms): from 10 s (192 k-points, light settings) to 16 s (72 k-points, spin-polarised) on 4 vCPUs (AMD EPYC), summing to 63 s.", "r²SCAN single point, 9 runs: from 7 s (9 atoms, 192 k-points, spin-polarised, light settings) to 18 s (18 atoms, 96 k-points, spin-polarised, light settings) on 16 vCPUs (AMD EPYC), summing to 1.7 min.", "r²SCAN relaxation, 4 runs (9 atoms): from 6 s (100 k-points, 4 steps) to 22 s (576 k-points, 6 steps) on 16 vCPUs (AMD EPYC), summing to 60 s.", "r²SCAN single point with band energies (9 atoms, 288 k-points, bands at 386 k-points): 17 s on 16 vCPUs (AMD EPYC).", "r²SCAN single point with density of states (9 atoms, 120 k-points, 960-point k-mesh for the density of states): 12 s on 16 vCPUs (AMD EPYC).", "r²SCAN+SOC single point with density of states (9 atoms, 120 k-points, 960-point k-mesh for the density of states): 38 s on 16 vCPUs (AMD EPYC).", "Together these used 66 vCPU-minutes."]}}